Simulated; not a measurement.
{"material": "NiSn with Pt on 4 of 10 Ni sites", "family": "alloyed compounds of solder joints and wire bonds", "design": {"compound": "NiSn", "pad_additive": "Pt", "pad_percent": 40, "solder_additive": "none", "solder_percent": 30}, "formula": "Ni3Pt2Sn5", "started_from": "a structure of the plain compound from a list of calculated crystals, which a learned potential may have relaxed", "space_group_of_that_start": "P6_3/mmc", "method": "r²SCAN, at 0 K, with the cell and atoms relaxed and without spin–orbit coupling", "check_against_measurements": {"summary": "For plain compounds the change of volume passed its check against diffraction, where differences between two missed by 1.6 percentage points (root mean square, 106 crystals), or 2.1 for those of Fe and Co (19). So did an additive's effect on it in alloys without Fe or Co, missing by 0.8 in 10 series. The heat was compared with calorimetry on 52 crystals, and on 11 additions, whose effects it missed by 3.7 kJ for each mole of atoms, against a bar of 2.5, and the energy above rivals is unchecked.", "properties": {"change of volume": {"bar": "missed, with an error in an additive's effect of 1.01 percentage points in alloys with Fe or Co, the only ones that missed, against a bar of 1 and 1.7 for predicting no change", "least_change_taken_as_resolved": "2.2 percentage points"}, "heat of reaction": {"bar": "missed, with an error in a change of 11 kJ for each mole of atoms, against a bar of 8 and 27 for predicting no change", "least_change_taken_as_resolved": "11.1 kJ/mol of atoms"}}}, "warnings": "The compound is in the lowest of the ordered structures that were tried, which isn't always the one that is known, and it may form only when hot or under pressure. Most measured compounds of Cu, Ni, Fe and Co give out more heat than is calculated, so a positive heat needn't mean that one doesn't form. The rivals are the elements and a list of binary compounds, calculated in the same way, with no solid solutions or ternary compounds. Phonons aren't tested.", "volume_change_on_forming_from_the_solid_elements_percent": -8.31, "heat_of_formation_kJ_per_mole_of_atoms": -42.97, "energy_above_its_rivals_kJ_per_mole_of_atoms": -1.34, "rivals_lowest_mixture_by_shares_of_the_atoms": {"NiSn": 0.6, "PtSn": 0.4}, "largest_move_of_an_atom_on_relaxing_angstrom": 0.11, "largest_strain_of_the_cells_shape_percent": 1.3, "passes_the_test_of_stability": true, "test_of_stability": "On relaxing, no atom moves by over 0.6 Å and the cell's shape strains by at most 12%. The crystal also lies at most 5 kJ for each mole of atoms above its rivals, or, if the compound without additives already lies above its own rivals, at most 5 kJ more than that.", "volume_cubic_angstrom_per_atom": 18.334, "density_g_per_cm3": 10.504, "structure_before_relaxing": {"cell_angstrom": [[6.5495, 0.0, 0.0], [0.0, 7.028, 0.0], [-0.2651, -3.514, 7.9628]], "symbols": ["Ni", "Ni", "Sn", "Sn", "Ni", "Pt", "Sn", "Sn", "Ni", "Pt", "Sn", "Sn", "Ni", "Pt", "Sn", "Sn", "Ni", "Pt", "Sn", "Sn"], "fractional_positions": [[0.8, 0.4, 0.8], [0.5, 0.5, 0.0], [0.45, 0.18333, 0.7], [0.15, 0.61667, 0.9], [0.6, 0.8, 0.6], [0.3, 0.9, 0.8], [0.25, 0.58333, 0.5], [0.95, 0.01667, 0.7], [0.4, 0.2, 0.4], [0.1, 0.3, 0.6], [0.05, 0.98333, 0.3], [0.75, 0.41667, 0.5], [0.0, 0.0, 0.0], [0.7, 0.1, 0.2], [0.65, 0.78333, 0.9], [0.35, 0.21667, 0.1], [0.2, 0.6, 0.2], [0.9, 0.7, 0.4], [0.85, 0.38333, 0.1], [0.55, 0.81667, 0.3]]}, "structure_after_relaxing": {"cell_angstrom": [[6.5871, 0.0013, -0.0597], [0.0015, 6.9834, 0.0024], [-0.3401, -3.489, 7.9732]], "symbols": ["Ni", "Ni", "Sn", "Sn", "Ni", "Pt", "Sn", "Sn", "Ni", "Pt", "Sn", "Sn", "Ni", "Pt", "Sn", "Sn", "Ni", "Pt", "Sn", "Sn"], "fractional_positions": [[0.79547, 0.40298, 0.80461], [0.5, 0.5, -0.0], [0.46072, 0.18746, 0.70076], [0.14825, 0.61678, 0.90837], [0.59943, 0.80205, 0.59974], [0.3003, 0.89974, 0.80023], [0.26203, 0.57916, 0.49111], [0.93694, 0.02059, 0.70857], [0.40057, 0.19795, 0.40026], [0.09914, 0.29997, 0.60041], [0.06306, 0.97941, 0.29143], [0.73797, 0.42084, 0.50889], [-0.0, -0.0, -0.0], [0.6997, 0.10026, 0.19977], [0.65741, 0.77342, 0.89606], [0.34259, 0.22658, 0.10394], [0.20453, 0.59702, 0.19539], [0.90086, 0.70003, 0.39959], [0.85175, 0.38322, 0.09163], [0.53928, 0.81254, 0.29924]]}, "additives_sites": "One ordered arrangement, the lowest that the learned potential PET-MAD found on relaxing candidates. It also gave the starting volume.", "unused_percentage": "Where the design's additive is \"none\", nothing is added, and the percentage beside it has no effect.", "run_times": ["search of arrangements with the learned potential PET-MAD (20 atoms): 60 s on 16 vCPUs (AMD EPYC).", "r²SCAN relaxation of the cell, 2 runs (20 atoms): 393 to 409 s each on 16 vCPUs (AMD EPYC).", "r²SCAN bands in the DFT code (20 atoms): 73 s on 16 vCPUs (AMD EPYC)."]}